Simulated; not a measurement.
{"formula": "K4Y3PuSe8", "space_group": "R-3m", "property": "relaxed structure and formation energy", "method": {"name": "r²SCAN+rVV10", "program": "dft", "known_error": "On compounds of Pa to Cm in our tests, with or without rVV10, it missed over 50 measured formation enthalpies by 0.07 to 0.08 eV per atom and 147 volumes by 2.2% on average."}, "notes": ["A learned potential took the relaxation's first steps, and DFT finished it. No distortion of lower symmetry was looked for, except any that an order of spins or orbitals brings, so the crystal may be unstable against one.", "The values with spin–orbit coupling rest on a further run, with no atom moved and the spins started along c. All the others leave it out. With Pa to Cm we haven't tested the coupling's effect on the formation energy against measurement, and it can differ much between functionals and between programs.", "The hull is built from a list of measured and predicted phases of these elements, in the same method. Most of those were relaxed by a learned potential and then loosely by DFT, which in a few left the potential's cell as it was.", "In our tests the cohesive energies of 22 transition metals missed by 0.4 eV per atom on average, and a compound carries its elements' errors in proportion.", "In our tests the cohesive energies of Th to Cm missed by up to 1 eV per atom.", "The density takes Pu's mass number as 244.", "A label such as K1 counts that element's sites, in the structure's order.", "The formation energy is relative to bcc K, hcp Y (ferromagnetic in r²SCAN+rVV10, unlike the real metal; the moments lower that metal by about 40 meV per Y atom), distorted δ-Pu (not its usual form, antiferromagnetic in r²SCAN+rVV10, unlike the real metal) and trigonal Se.", "Our list of phases has no other structure of this formula, so none was compared.", "A partly filled 5f shell has several states in r²SCAN, and a calculation can end in one that is up to 0.1 eV per atom above the lowest, with another gap and another ranking of the magnetic orders.", "The moments on plutonium are the spins alone, without the orbital moment, which opposes the spin and is usually as large or larger. The real moments on plutonium, and their order, may be quite different, or they may vanish. With five 5f electrons plutonium's real moment is about 1 μB at most, and with six it is zero, so a larger spin here doesn't mean a larger real moment.", "Plutonium has no stable isotope, so this crystal is radioactive.", "Whether the band gap is direct is left open, since the calculated cell is nearly 4 copies of a smaller one, whose bands it folds together. r²SCAN puts the filled 5f levels of plutonium too high and the empty ones too low, so the real gap may be much wider than r²SCAN's.", "With spin–orbit coupling a gap in r²SCAN+rVV10 is usually too narrow, so it needn't be nearer the real one than the gap without.", "r²SCAN+rVV10 can choose the wrong magnetic order, or give one to a crystal that really has none."], "caution": "Some of these results are doubtful; see the notes after them.", "values": {"formation_energy_eV_per_atom": -2.003, "energy_above_hull_meV_per_atom": 1, "cohesive_energy_eV_per_atom": 4.63, "band_gap_eV": 0.96, "density_g_per_cm3": 4.66, "volume_Å3_per_atom": 28.92, "magnetic_order": "ferromagnetic", "kind_of_order_is_decided_in_this_method": false, "net_moment_μB_per_formula_unit": 5.0, "formation_energy_with_spin_orbit_eV_per_atom": -1.997, "band_gap_with_spin_orbit_eV": 0.82, "dimensions_of_bonding": 3, "is_polar": false, "nearest_neighbours_Å": {"Y–Se": 2.88, "Pu–Se": 2.93, "K–Se": 3.25}, "neighbours": {"K1": "6 Se at 3.25 Å [KSe₆ octahedron, angles 79 to 101°]", "K2": "6 Se (2 at 3.28 and 4 at 3.29 Å) [KSe₆ octahedron, angles 80 to 100°]", "Y": "6 Se (4 at 2.88 and 2 at 2.89 Å) [YSe₆ octahedron, angles 86 to 94°]", "Pu": "6 Se at 2.93 Å [PuSe₆ octahedron, angles 86 to 94°]", "Se1": "3 Y at 2.89 Å and 3 K at 3.28 Å", "Se2": "2 Y at 2.88 Å, 1 Pu at 2.93 Å and 3 K (1 at 3.25 and 2 at 3.29 Å)"}, "lowest_mixture_of_other_formulas": [{"formula": "KYSe2", "space_group": "R-3m", "share_of_atoms": 0.75, "formation_energy_eV_per_atom": -2.06, "structure_is_by_analogy": true}, {"formula": "KPuSe2", "space_group": "R-3m", "share_of_atoms": 0.25, "formation_energy_eV_per_atom": -1.837, "structure_is_from": "Alexandria"}], "energy_above_that_mixture_meV_per_atom": 1}, "structure": {"cell": {"a": 8.417, "c": 22.627}, "sites": [["K", "3a", 0, 0, 0], ["K", "9e", 0.5, 0, 0], ["Y", "9d", 0.5, 0, 0.5], ["Pu", "3b", 0, 0, 0.5], ["Se", "6c", 0, 0, 0.236], ["Se", "18h", 0.1642, 0.8358, 0.0971]], "relaxed_in": "r²SCAN+rVV10", "before_relaxation": {"source": "a calculated one from the Alexandria database", "space_group": "R-3m", "cell": {"a": 8.479, "c": 23.007}, "sites": [["K", "3a", 0, 0, 0], ["K", "9e", 0.5, 0, 0], ["Y", "9d", 0.5, 0, 0.5], ["Pu", "3b", 0, 0, 0.5], ["Se", "6c", 0, 0, 0.2353], ["Se", "18h", 0.1649, 0.8351, 0.0982]]}}, "notes_on_the_results": {"notes": ["Through its 6 Se, Y shares edges with 4 Y and 2 Pu. Through its 6 Se, Pu shares edges with 6 Y. That count leaves out K.", "The magnetic order is undecided, since the lowest states are too close to rank with confidence."]}, "run_times": {"relaxation_and_ground_state": ["The learned potential PET-OMat, first guess at the structure, which DFT may not use (16 atoms): 13 s on 4 vCPUs (Intel Xeon).", "r²SCAN+rVV10 single point, 2 runs (16 atoms, spin-polarised): 1.7 min (3×3×3 k-mesh, light settings) and 3.0 min (25 k-points) on 4 vCPUs (Intel Xeon).", "r²SCAN+rVV10 single point, 22 runs (spin-polarised): from 26 s (16 atoms, 98 k-points, light settings) to 14 min (32 atoms, 64 k-points) on 16 vCPUs, summing to 50 min.", "r²SCAN+rVV10 relaxation, 5 runs (spin-polarised): from 3.4 min (32 atoms, 24 k-points, 2 steps) to 17 min (32 atoms, 24 k-points, 6 steps) on 16 vCPUs (Intel Xeon), summing to 39 min.", "r²SCAN+rVV10 single point with band energies, 3 runs (16 atoms, spin-polarised): from 1.7 min (3×3×3 k-mesh, bands at 17 k-points) to 3.2 min (100 k-points, bands at 111 k-points) on 16 vCPUs (Intel Xeon), summing to 7.9 min.", "r²SCAN+rVV10+SOC single point with band energies, 2 runs (16 atoms, 3×3×3 k-mesh): 7.4 min (bands at 17 k-points) and 52 min (with a search for the band edges over many further k-points) on 16 vCPUs (Intel Xeon).", "Together these used 42 vCPU-hours."]}}